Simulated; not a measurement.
{"material": "amorphous Ta₀.₆La₀.₄O₂.₁ on Si", "family": "amorphous insulators on silicon, germanium and other cubic channels", "design": {"channel": "Si", "host": "Ta", "guest": "La", "share": 0.4, "nitrogen": 0}, "what": "one cell of amorphous Ta₀.₆La₀.₄O₂.₁", "formula": "La12Ta18O63", "method": "Quenched from the melt with the learned potential PET-MAD, which also gave the vibrations, and relaxed with its cell in r²SCAN (our DFT code). The gap with vibrations is from one snapshot, so its difference from the gap at rest is noisy. A gap is at Γ. It passes over one filled level for every 20 anions, and up to as many empty ones that are spread over fewer than ten atoms. The optical permittivity is from r²SCAN in VASP.", "check_against_measurements": {"summary": "This method failed its check, against internal photoemission from one group on 12 channels and photoemission from seven groups on silicon. Between channels, a change in the insulator's conduction edge over the channel's valence edge was 0.68 eV off (root mean square), where 0.5 was allowed and predicting no change gives 0.70. A change of insulator was 0.69 eV off for electrons, against 0.64, and 0.87 for holes, against 0.92. Without silica, both were about twice as far off as predicting no change. Against internal photoemission, the conduction edges of insulators other than silica lay 0.5 eV too low on silicon, on average, and 0.5 eV too high on germanium. Barriers for holes were 0.7 eV too high on average, and Al₂O₃'s and HfO₂'s on silicon 0.9 to 2.3 eV too high. Nine of the alloy channels weren't compared, SiGe among them. The channel's gap, which the barrier for electrons subtracts, is unchecked, as are the density, the permittivity and the bonds.", "properties": {}}, "caveats": ["By our own rule, a cell is partly crystallised if its cations' strongest Bragg peak is over half a perfect crystal's. Glassy ones have 0.15 to 0.4 of it, and some lie between.", "The hybrid's gaps of these glasses can miss those of real films by about 2 eV either way. Silica's is 9.9 eV against a measured 8.9 (Afanas'ev and Stesmans, 2000)."], "quench_ps": 13.8, "partly_crystallised": false, "density_g_cm3": 7.486, "optical_permittivity_zz": 4.256, "gap_ev": {"r2scan": 4.29, "hse06": 5.386, "dielectric_dependent_pbe0": 6.014, "dielectric_dependent_pbe0_with_vibrations": 5.547}, "cations": {"La": {"anions_around": 7.583, "median_bond_angstrom": 2.51}, "Ta": {"anions_around": 5.889, "median_bond_angstrom": 1.968}}, "largest_force_left_ev_angstrom": 0.059, "structure_from_learned_potential": {"lattice_angstrom": [[11.022, 0.0, 0.0], [0.0, 11.022, 0.0], [0.0, 0.0, 11.022]], "sites_fractional": [["O", 0.2951, 0.9756, 0.0623], ["La", 0.0323, 0.6539, 0.6308], ["O", 0.8151, 0.2682, 0.6184], ["Ta", 0.705, 0.2982, 0.0919], ["O", 0.9546, 0.575, 0.4439], ["O", 0.1885, 0.9017, 0.8265], ["O", 0.2122, 0.5945, 0.5276], ["Ta", 0.8612, 0.4754, 0.3514], ["La", 0.5925, 0.5903, 0.9791], ["Ta", 0.4714, 0.7296, 0.69], ["O", 0.3338, 0.792, 0.6068], ["O", 0.5236, 0.614, 0.5775], ["O", 0.1725, 0.3077, 0.593], ["La", 0.3686, 0.7756, 0.17], ["O", 0.5964, 0.1746, 0.1438], ["O", 0.9578, 0.2985, 0.4425], ["O", 0.5961, 0.2515, 0.493], ["Ta", 0.2662, 0.7263, 0.4445], ["O", 0.9041, 0.1513, 0.2547], ["Ta", 0.2662, 0.5629, 0.914], ["O", 0.8112, 0.9619, 0.117], ["O", 0.305, 0.4065, 0.8661], ["O", 0.4267, 0.6988, 0.3837], ["O", 0.7384, 0.935, 0.8646], ["O", 0.4102, 0.1524, 0.293], ["Ta", 0.0085, 0.2937, 0.6122], ["O", 0.9693, 0.7822, 0.2606], ["O", 0.9597, 0.3039, 0.8191], ["Ta", 0.9305, 0.0744, 0.1041], ["O", 0.7071, 0.4799, 0.4465], ["La", 0.221, 0.0213, 0.6569], ["La", 0.367, 0.3146, 0.496], ["Ta", 0.4475, 0.0151, 0.3931], ["O", 0.8984, 0.6135, 0.8292], ["O", 0.5871, 0.8492, 0.6208], ["O", 0.5381, 0.8015, 0.0333], ["O", 0.1111, 0.8339, 0.473], ["Ta", 0.8287, 0.7766, 0.8658], ["O", 0.3205, 0.9039, 0.3767], ["La", 0.4469, 0.2454, 0.8508], ["O", 0.4799, 0.3637, 0.6725], ["O", 0.411, 0.6322, 0.8232], ["La", 0.7499, 0.7897, 0.2245], ["O", 0.44, 0.8889, 0.7956], ["O", 0.9979, 0.4094, 0.2515], ["Ta", 0.6452, 0.3253, 0.638], ["O", 0.4653, 0.4543, 0.3632], ["O", 0.2084, 0.681, 0.2855], ["O", 0.6981, 0.7364, 0.4292], ["Ta", 0.4397, 0.0867, 0.1202], ["O", 0.0194, 0.1272, 0.6598], ["O", 0.1836, 0.7493, 0.0342], ["O", 0.6149, 0.9821, 0.4193], ["O", 0.8198, 0.1896, 0.0132], ["Ta", 0.0734, 0.2501, 0.297], ["O", 0.7695, 0.0262, 0.6006], ["Ta", 0.572, 0.5892, 0.3973], ["O", 0.6426, 0.2129, 0.7665], ["O", 0.8396, 0.7925, 0.6697], ["O", 0.9726, 0.8368, 0.9196], ["O", 0.3506, 0.2251, 0.0592], ["Ta", 0.8563, 0.4501, 0.8151], ["O", 0.0324, 0.0623, 0.9517], ["O", 0.8684, 0.935, 0.4077], ["O", 0.0934, 0.0871, 0.3775], ["O", 0.1733, 0.4781, 0.0437], ["La", 0.7677, 0.1475, 0.4207], ["O", 0.1482, 0.6094, 0.8084], ["O", 0.0865, 0.2109, 0.1326], ["La", 0.1441, 0.2641, 0.9366], ["O", 0.2244, 0.3222, 0.3224], ["La", 0.8408, 0.1095, 0.7844], ["La", 0.3695, 0.4071, 0.174], ["O", 0.4909, 0.9504, 0.2157], ["O", 0.561, 0.3826, 0.0369], ["Ta", 0.568, 0.896, 0.8995], ["O", 0.3884, 0.5865, 0.0589], ["O", 0.0607, 0.9635, 0.1661], ["O", 0.8358, 0.5834, 0.2278], ["O", 0.5202, 0.0532, 0.9634], ["O", 0.7522, 0.3449, 0.2431], ["Ta", 0.1447, 0.9111, 0.983], ["O", 0.3872, 0.0937, 0.5343], ["O", 0.592, 0.6287, 0.2303], ["O", 0.2695, 0.1542, 0.8033], ["Ta", 0.0263, 0.9193, 0.3456], ["Ta", 0.7347, 0.8658, 0.5488], ["La", 0.0474, 0.6114, 0.1611], ["O", 0.6282, 0.7355, 0.8189], ["O", 0.708, 0.4661, 0.7369], ["O", 0.7889, 0.4263, 0.9732], ["O", 0.9627, 0.4588, 0.6628], ["O", 0.7729, 0.7145, 0.0123]]}, "structure_after_r2scan": {"lattice_angstrom": [[10.602, -0.173, -0.71], [-0.173, 11.463, 0.255], [-0.71, 0.255, 10.882]], "sites_fractional": [["O", 0.2533, 0.0358, 0.0287], ["La", 0.016, 0.6469, 0.6347], ["O", 0.8188, 0.27, 0.5862], ["Ta", 0.7232, 0.2881, 0.0966], ["O", 0.9551, 0.4815, 0.4981], ["O", 0.1524, 0.9264, 0.7999], ["O", 0.2004, 0.6071, 0.5328], ["Ta", 0.8906, 0.4489, 0.3341], ["La", 0.5995, 0.5814, 0.9935], ["Ta", 0.4739, 0.7343, 0.7116], ["O", 0.331, 0.7958, 0.6145], ["O", 0.5032, 0.6287, 0.5809], ["O", 0.1646, 0.2977, 0.5466], ["La", 0.3834, 0.7301, 0.1778], ["O", 0.5985, 0.1833, 0.175], ["O", 0.9494, 0.2769, 0.4095], ["O", 0.584, 0.2705, 0.4504], ["Ta", 0.2493, 0.7461, 0.4453], ["O", 0.8595, 0.1823, 0.2046], ["Ta", 0.255, 0.5367, 0.9005], ["O", 0.7684, 0.9637, 0.0933], ["O", 0.2929, 0.3975, 0.8346], ["O", 0.4248, 0.7827, 0.3963], ["O", 0.7394, 0.9166, 0.8562], ["O", 0.4015, 0.1186, 0.2843], ["Ta", 0.0033, 0.3158, 0.5963], ["O", 0.9856, 0.7931, 0.2466], ["O", 0.9471, 0.2785, 0.8862], ["Ta", 0.9011, 0.0753, 0.0857], ["O", 0.6892, 0.4873, 0.4929], ["La", 0.2141, 0.055, 0.6334], ["La", 0.3151, 0.4428, 0.5271], ["Ta", 0.4235, 0.9709, 0.3817], ["O", 0.911, 0.6105, 0.8319], ["O", 0.5944, 0.8492, 0.6314], ["O", 0.5764, 0.7901, 0.0562], ["O", 0.091, 0.8176, 0.488], ["Ta", 0.8233, 0.7499, 0.8563], ["O", 0.2382, 0.9081, 0.35], ["La", 0.4766, 0.2621, 0.839], ["O", 0.4956, 0.3871, 0.6564], ["O", 0.4197, 0.616, 0.8235], ["La", 0.7607, 0.7846, 0.2338], ["O", 0.4769, 0.8664, 0.827], ["O", 0.0299, 0.4213, 0.2525], ["Ta", 0.6479, 0.3354, 0.6046], ["O", 0.4402, 0.5059, 0.3732], ["O", 0.2114, 0.668, 0.2926], ["O", 0.7188, 0.7363, 0.4498], ["Ta", 0.4183, 0.0856, 0.1107], ["O", 0.033, 0.1752, 0.6947], ["O", 0.1994, 0.7858, 0.0444], ["O", 0.6094, 0.9635, 0.4096], ["O", 0.7607, 0.1792, 0.9794], ["Ta", 0.0966, 0.2515, 0.3028], ["O", 0.7994, 0.026, 0.5807], ["Ta", 0.5828, 0.6062, 0.4327], ["O", 0.6296, 0.2018, 0.7131], ["O", 0.8515, 0.7971, 0.6787], ["O", 0.97, 0.8238, 0.9481], ["O", 0.3641, 0.2419, 0.0614], ["Ta", 0.9046, 0.4337, 0.868], ["O", 0.9938, 0.0565, 0.9426], ["O", 0.8712, 0.9407, 0.3777], ["O", 0.0938, 0.0944, 0.3853], ["O", 0.102, 0.4795, 0.9689], ["La", 0.7513, 0.1456, 0.393], ["O", 0.17, 0.6465, 0.7946], ["O", 0.0823, 0.2129, 0.1402], ["La", 0.1609, 0.2335, 0.927], ["O", 0.2604, 0.3143, 0.3317], ["La", 0.8312, 0.1182, 0.7679], ["La", 0.4595, 0.3362, 0.2522], ["O", 0.4442, 0.9325, 0.1911], ["O", 0.5794, 0.3718, 0.0206], ["Ta", 0.6012, 0.9178, 0.9492], ["O", 0.3698, 0.5609, 0.0502], ["O", 0.034, 0.9894, 0.1701], ["O", 0.8645, 0.5945, 0.2617], ["O", 0.5196, 0.0586, 0.9753], ["O", 0.7374, 0.3675, 0.2594], ["Ta", 0.124, 0.9188, 0.9585], ["O", 0.3917, 0.0342, 0.5233], ["O", 0.5915, 0.6379, 0.2552], ["O", 0.3012, 0.1574, 0.7871], ["Ta", 0.0394, 0.926, 0.3415], ["Ta", 0.7284, 0.8756, 0.5485], ["La", 0.0304, 0.6423, 0.1222], ["O", 0.6509, 0.6915, 0.8147], ["O", 0.757, 0.4171, 0.7563], ["O", 0.8252, 0.4233, 0.0209], ["O", 0.0193, 0.4284, 0.7223], ["O", 0.8002, 0.6892, 0.0248]]}, "run_times": ["r²SCAN and HSE06 on the channel's crystal in our DFT code (8 atoms): 26 s on 16 vCPUs (Intel Xeon).", "melt, quench and vibrations of the glass with PET-MAD, 6 runs (93 atoms): 1,301 to 1,402 s each on 4 vCPUs (AMD EPYC).", "r²SCAN relaxation of the glass in our DFT code, 6 runs (93 atoms): 274 to 782 s each on 16 vCPUs (AMD EPYC, Intel Xeon).", "levels of the glass in our DFT code, once with HSE06 and twice with dielectric-dependent PBE0, 6 runs (93 atoms): 253 to 1,895 s each on 16 vCPUs (AMD EPYC, Intel Xeon).", "melt and quench of the insulator on the channel with PET-MAD, 10 runs (209 atoms): 446 to 1,319 s each on 16 vCPUs (AMD EPYC, Intel Xeon).", "r²SCAN relaxation of the stack in our DFT code, 10 runs (209 atoms): 156 to 554 s each on 16 vCPUs (AMD EPYC, Intel Xeon)."]}